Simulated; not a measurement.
{"formula": "CsAgPaSe4", "space_group": "P2_1/m", "property": "plasma frequency and Fermi velocity", "method": {"name": "r²SCAN+rVV10", "program": "The DFT code and BoltzTraP2 26.3.1", "known_error": "In our tests on 28 metals, its plasma frequencies missed the measured ones by 13% in the median and were mostly too high, most of all in the magnets Fe and FeSn, at 1.7 and 2.6 times the measured."}, "notes": ["BoltzTraP2 interpolated the bands from 396 irreducible k-points. The sums over the Fermi surface are at 300 K, without spin–orbit coupling. The plasma frequency is Drude's, unscreened. All electrons are taken to have one mean free path λ, which isn't calculated. Correlations that make electrons heavier are left out.", "In reality an actinide's 5f bands are much changed by spin–orbit coupling and by correlation, which are left out, so these figures are only a rough guide wherever those bands reach the Fermi level.", "The remaining notes are on the crystal's structure and ground state.", "Few compounds of Pa have been made, so a missing competing phase is likelier than usual."], "caution": "Some of these results are doubtful; see the notes after them.", "structure": {"cell": {"a": 7.277, "b": 5.8, "c": 9.942, "beta": 109.46}, "sites": [["Cs", "2e", 0.217, 0.25, 0.0466], ["Ag", "2e", 0.7412, 0.25, 0.6907], ["Pa", "2e", 0.2707, 0.25, 0.5571], ["Se", "2e", 0.5135, 0.25, 0.8323], ["Se", "2e", 0.5571, 0.25, 0.4145], ["Se", "4f", 0.0292, 0.5152, 0.6852]], "relaxed_in": "r²SCAN+rVV10", "starting_structure": "a calculated one from the Alexandria database"}, "values": {"plasma_frequency_eV": 2.28, "rms_fermi_velocity_1e5_m_per_s": 6.88, "resistivity_times_mean_free_path_1e-16_ohm_m2": 66.0, "lowest_plasma_frequency_eV": 0.03, "highest_plasma_frequency_eV": 3.95, "resistivity_times_mean_free_path_along_best_axis_1e-16_ohm_m2": 22.0, "resistivity_times_mean_free_path_along_worst_axis_1e-16_ohm_m2": null}, "ground_state": {"method": "r²SCAN+rVV10", "program": "dft", "energy_above_hull_meV_per_atom": 52, "magnetic_order": "none"}, "notes_on_the_results": {"notes": ["The plasma frequency is 3.95 eV along b, 0.12 at 2° from a and 0.03 at 2° from the normal to the ab plane, with a root mean square of 2.28. On their own k-mesh, these sums have 0.12 states per eV and atom at the Fermi level.", "The resistivity times λ is 22.0 × 10⁻¹⁶ Ω m² along b, 25000 at 2° from a and over 100000 at 2° from the normal to the ab plane, with a harmonic mean of 66.0. A product of over 999 isn't given as a value, since it is only rough, and the k-mesh's noise can make it far too low.", "A plasma frequency under 0.2 eV may be mostly the k-mesh's noise.", "Its free electrons move almost only along one direction. Such a metal often opens a gap by a Peierls distortion, which needs a larger cell or less symmetry than the relaxation allows."]}, "run_times": {"this_property": ["r²SCAN+rVV10 single point with band energies, 5 runs (14 atoms, 120 k-points): from 32 s (bands at 64 k-points) to 62 s (bands at 320 k-points) on 16 vCPUs (Intel Xeon), summing to 4.0 min.", "BoltzTraP2, band interpolation and Boltzmann transport, 3 runs (14 atoms): from 2 s (3 bands, 64 irreducible k-points) to 3 s (4 bands, 396 irreducible k-points) on 4 vCPUs (AMD EPYC), summing to 8 s.", "Together these used 65 vCPU-minutes."]}}